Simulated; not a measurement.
{"formula": "AgZn8Ga6", "space_group": "R-3", "property": "orbital make-up of the electronic states", "method": {"name": "r²SCAN, with Löwdin's projections of the states", "program": "our DFT code", "known_error": "In our tests on 61 crystals, our DFT code and VASP agreed within 0.05 eV on a centre and 1 point on a share nine times in ten, but another choice of orbitals often changes a share by 10 to 60% of itself, and typically moves a centre by 0.1 eV, or by 0.3 for an early metal's d and 0.7 for a metal's p."}, "notes": ["Our DFT code projects the states on free atoms' orbitals, made orthogonal by Löwdin's method, and our own script averages over energy, so counts and shares are approximate.", "A shell's centre is the mean energy of the middle 80% of its filled states, over all its element's atoms, and its marks are the means around their 10% and 90% points. Its count includes its share of the bonds, so a formally empty shell has one too.", "In our tests against measurement (in arXiv:1505.05245 and arXiv:2007.11150), r²SCAN put the d states of Zn and Cd 1.6 to 3.2 eV too high.", "Energies are from the Fermi level, and states are counted down to −12 eV, or −17 for Zn 3d, Ga 4s and Ga 4p. A shell may have gaps between its marks, so its centre is a mean and needn't be a level. Weight in a distant band can pull a mark far out, and the centre too.", "Densities of states are of both spins, and are converged to about 5%, except beside narrow peaks and in dips. Those at the Fermi level are averaged over about 0.1 eV, so beside a steep edge they take in its tail."], "caution": "Some of these results are doubtful; see the notes after them.", "structure": {"cell": {"a": 8.499, "c": 12.132}, "sites": [["Ag", "3a", 0, 0, 0], ["Zn", "6c", 0, 0, 0.2185], ["Zn", "18f", 0.0381, 0.4151, 0.571], ["Ga", "18f", 0.0329, 0.2072, 0.4082]], "relaxed_in": "r²SCAN", "starting_structure": "a calculated one from the Alexandria database"}, "values": {"filled_shells": {"Ag 4d": {"electrons_per_atom": 9.8, "centre_eV": -5.48, "lower_mark_eV": -7.0, "upper_mark_eV": -4.6}, "Zn 3d": {"electrons_per_atom": 10.0, "centre_eV": -7.66, "lower_mark_eV": -8.0, "upper_mark_eV": -7.2}, "Ga 4s": {"electrons_per_atom": 1.4, "centre_eV": -5.96, "lower_mark_eV": -10.3, "upper_mark_eV": -1.4}, "Ga 4p": {"electrons_per_atom": 2.5, "centre_eV": -4.1, "lower_mark_eV": -8.8, "upper_mark_eV": -0.7}}, "states_at_the_fermi_level_per_eV_per_atom": 0.3, "mean_states_per_eV_per_atom_in_ranges_from_the_fermi_level": {"−1.5 to 0 eV": 0.31, "−0.3 to 0 eV": 0.3, "0 to 0.3 eV": 0.29, "0 to 1.5 eV": 0.3}, "shares_at_the_fermi_level_percent": {"Ga 4p": 41, "Ga 4s": 12, "Zn 3d": 1, "Ag 4d": 1, "the rest": 45}, "states_at_the_fermi_level_per_eV_per_atom_of_its_element": {"Ag 4d": 0.038, "Zn 3d": 0.008, "Ga 4s": 0.086, "Ga 4p": 0.3}}, "ground_state": {"method": "r²SCAN", "program": "our DFT code", "energy_above_hull_meV_per_atom": 134, "magnetic_order": "none"}, "notes_on_the_results": {"notes": ["Within 1.5 eV of the Fermi level the density of states, per eV and atom and averaged over about 0.1 eV, is highest (0.34) at the upper end of that range. Within 1.5 eV of the Fermi level it is lowest (0.26) at +0.70 eV.", "The rest of the states lies in shells that aren't named, such as most elements' outer s, or in no orbital, as between the atoms. At the Fermi level it is so large that the named shells are a poor description. Most metals' empty p shells aren't projected on, so their neighbours' counts and shares take in part of that weight.", "The remaining notes are on the crystal's structure and ground state.", "Started from a learned potential's guess instead, DFT relaxes the crystal into another form, with space group R-3 and 16.49 Å³ per atom, which is 32 meV per atom lower, and which the energy above the hull doesn't count."]}, "run_times": {"this_property": ["Our DFT code, r²SCAN single point with density of states (15 atoms, 6×6×6 k-mesh, 11×11×11 k-mesh for the density of states): 36 s on 16 vCPUs (AMD EPYC)."]}}